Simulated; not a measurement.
{"formula": "GeSiSe3", "space_group": "C2/m", "property": "refractive index and optical absorption", "method": {"name": "r²SCAN+rVV10 by independent particles, moved to HSE06's gap, without excitons, local fields, phonons or spin–orbit coupling", "program": "dft", "known_error": "In our tests on 54 crystals with direct gaps over 1.2 eV, it missed the refractive index measured below the gap by 3% on average, while Abbe numbers were about a quarter too high, and absorption near the edge was often only half the measured."}, "notes": ["Local fields would lower the index and the absorption most for light polarised perpendicular to its layers. In our tests on four layered semiconductors, that index less the one within the layers was 0.2 to 0.6 too high, so a large birefringence may be half the real one, and a small one many times too small or of the wrong sign.", "The onsets share the error of HSE06's gap. In our tests on 150 semiconductors to which it gave 1 to 4 eV, HSE06 missed the measured gap by 0.3 eV on average, and was up to about 1 eV too narrow in ionic ones.", "Coordinates of k are in the reciprocal axes of the conventional cell."], "caution": "Some of these results are doubtful; see the notes after them.", "structure": {"cell": {"a": 11.943, "b": 3.627, "c": 11.646, "beta": 91.08}, "sites": [["Ge", "4i", 0.101, 0, 0.1245], ["Si", "4i", 0.3911, 0, 0.296], ["Se", "4i", 0.1478, 0, 0.5868], ["Se", "4i", 0.312, 0, 0.1205], ["Se", "4i", 0.4155, 0, 0.7193]], "relaxed_in": "r²SCAN+rVV10", "starting_structure": "a calculated one from the Alexandria database"}, "values": {"refractive_index_at_long_wavelengths": 2.76, "electronic_permittivity": 7.62, "refractive_index_at_589_nm": 3.03, "refractive_index_at_589_nm_by_polarisation": {"at 14° from c": 2.97, "along b": 3.0, "at 13° from a": 3.13}, "birefringence_at_long_wavelengths": 0.107, "birefringence_at_589_nm": 0.159, "abbe_number": null, "onset_of_direct_absorption_at_1_per_μm_eV": 2.43, "onset_above_band_gap_eV": 0.89, "onset_of_direct_absorption_at_10_per_μm_eV": 3.13, "direct_absorption_at_589_nm_per_μm": 0.33, "efficiency_of_an_ideal_solar_cell_0.5_μm_thick_by_direct_absorption_percent": 10.8}, "ground_state": {"method": "r²SCAN+rVV10", "program": "dft", "energy_above_hull_meV_per_atom": 63, "magnetic_order": "none"}, "notes_on_the_results": {"notes": ["Every transition is moved up by 0.48 eV, which makes the least direct gap 1.57 eV, as in HSE06. The band gap in HSE06 is 1.54 eV, and without phonons nothing is absorbed between the two.", "The transition across r²SCAN+rVV10's least direct gap, at the zone-boundary point k = (1, 0, −0.5), is forbidden or nearly so: its Kane energy 2|p|²/m is under 0.01 eV. The first transition at that point whose mean Kane energy is 1 eV or more lies 1.45 eV higher.", "Direct absorption that is under 1 per μm, but can still matter in a thick piece, begins at the least direct gap of 1.57 eV.", "Some polarisation reaches 1 per μm at 2.11 eV, and at 2.61 eV all of them do, a spread of 0.50 eV. The first polarisation lies along b and the last at 28° from a, 90° apart. In between, the strongest absorption falls back to 1.1 per μm, at 2.41 eV.", "Up to 9 eV, the mean ε₂, smoothed, has a peak of 14 at 5.6 eV.", "Light of 589 nm lies above the direct gap, so the index there is the real part of a complex one, which we haven't tested and which can change fast with the wavelength. The mean index rises by 0.2510 from 656 to 486 nm, for an Abbe number of 8.1, which doesn't count, since the crystal absorbs at or near those wavelengths.", "Sunlight (AM1.5G) offers 27.5 mA/cm² above the band gap of 1.54 eV, of which a film 500 nm thick on a mirror, with no reflection at its front, absorbs 9.7. With only the radiative loss of a perfect absorber with that gap, a film's efficiency would be 10.8%.", "The remaining notes are on the crystal's structure and ground state.", "At its size, the gap in r²SCAN+rVV10 is typically 20 to 40% too narrow, by our tests, and can be under half the real one."]}, "run_times": {"this_property": ["HSE06 single point with band energies (10 atoms, 96 k-points, bands at 3 k-points): 51 s on 16 vCPUs (Intel Xeon).", "r²SCAN+rVV10 single point with independent-particle optics, 2 runs (10 atoms, 80 k-points): 30 s (1 k-point for the optics, 16 empty bands) and 6.2 min (47 empty bands) on 4 vCPUs (AMD EPYC).", "Together these used 41 vCPU-minutes."]}}